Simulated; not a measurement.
{"formula": "AgCuNi2F8", "space_group": "Cmmm", "property": "magnetic ground state among collinear orders", "method": {"name": "r²SCAN+U (U = 2.4 eV on Ni)", "program": "dft", "known_error": "On oxides and halides with a U in our tests, it told rightly whether a magnet has a net moment or is an antiferromagnet in 158 of 184, missed measured ordered moments by 0.3 μB on average, and gave an order to 10 of 11 that really have none. Its competing phases and elements may have used one too. Put on one zero, their energies agreed within 0.13 meV per atom in nine of ten, but about one magnetic run in fifty ended in another state."}, "notes": ["The moments are spins alone, and a site's is that within a sphere whose radius is about 0.4 of its atom's shortest bond.", "A label such as F3 counts that element's sites, in the structure's order.", "The polarisation is averaged over about 0.1 eV."], "caution": "Some of these results are doubtful; see the notes after them.", "values": {"magnetic_order": "ferrimagnetic", "kind_of_order_is_decided_in_this_method": true, "net_moment_μB_per_formula_unit": 2.0, "magnetisation_T": 0.16, "site_moments_μB": {"Ag": -0.41, "Cu": -0.93, "Ni": 1.72, "F3": -0.06}, "spin_polarisation_at_fermi_level_percent": 100, "whole_band_gap_of_the_insulating_spin_eV": 3.89, "list_of_orders": [{"order": "the ground state's order (spins opposed in none of the Ni–Ni pairs at 3.09 Å, none of the Ag–Cu pairs at 3.24 Å, all of the Cu–Ni pairs at 3.66 Å and all at 3.71 Å)", "energy_meV_per_magnetic_atom": -40}, {"order": "spins opposed in none of the Ni–Ni pairs at 3.09 Å, all of the Ag–Cu pairs at 3.24 Å, all of the Cu–Ni pairs at 3.66 Å and none at 3.71 Å", "energy_meV_per_magnetic_atom": -25}, {"order": "spins opposed in all of the Ni–Ni pairs at 3.09 Å, half of the Ag–Cu pairs at 3.24 Å, half of the Cu–Ni pairs at 3.66 Å and half at 3.71 Å", "energy_meV_per_magnetic_atom": -23}, {"order": "Ag and Ni opposed to Cu (spins opposed in none of the Ni–Ni pairs at 3.09 Å, all of the Ag–Cu pairs at 3.24 Å, all of the Cu–Ni pairs at 3.66 Å and all at 3.71 Å)", "energy_meV_per_magnetic_atom": -22}, {"order": "Ag opposed to Cu and Ni (spins opposed in none of the Ni–Ni pairs at 3.09 Å, all of the Ag–Cu pairs at 3.24 Å, none of the Cu–Ni pairs at 3.66 Å and none at 3.71 Å)", "energy_meV_per_magnetic_atom": -5.6}, {"order": "parallel spins", "energy_meV_per_magnetic_atom": 0}]}, "structure": {"cell": {"a": 6.643, "b": 6.77, "c": 6.415}, "sites": [["Ag", "2a", 0, 0, 0], ["Cu", "2d", 0, 0, 0.5], ["Ni", "4l", 0, 0.5, 0.2601], ["F", "4i", 0, 0.3207, 0], ["F", "4j", 0, 0.308, 0.5], ["F", "8o", 0.2024, 0, 0.286]], "relaxed_in": "r²SCAN+U (U = 2.4 eV on Ni)", "starting_structure": "a calculated one from the Alexandria database"}, "ground_state": {"method": "r²SCAN+U", "program": "dft", "energy_above_hull_meV_per_atom": 45}, "notes_on_the_results": {"notes": ["By their coarse meshes of k-points, the list's energies can be several meV off.", "Spins are parallel out to 3.34 Å, and opposed in all of the Cu–Ni pairs at 3.66 Å and in all of the Ag–Ni pairs at 3.72 Å.", "This is the lowest state found from 19 collinear starts. The list's distances and energies, per Ag or Cu or Ni atom, are from rougher runs with fewer k-points, on the structure relaxed from parallel spins. With the two compared states relaxed and with the full k-points, this state lies 44 meV per Ag or Cu or Ni atom below parallel spins. The list leaves out further states, from −23 up.", "The electrons with a U may settle in several states, and this is the lowest that a search found in this cell.", "The ground state's Fermi level lies about 0.3 eV below a gap of about 0.4 eV, with 1 hole between them for every 12 atoms. It is a half-metal, with its gap in the minority spin.", "The crystal comes out as a metal with its U, which suits insulators: a U favours moments, and an order of charges or orbitals that would open a gap can be missed."]}}